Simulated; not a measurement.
{"formula": "BaYCo2O5", "space_group": "Pmma", "property": "a calculation that gave no result", "of": {"calculation": "a slab", "settings": {"faces": 3, "most_electrons": 3000, "hybrid_electrons": 1200, "states": true, "thickness": 12, "hybrid": true}, "face": "(0 0 1)"}, "method": {"name": "a slab, for the crystal as relaxed in r²SCAN", "program": "dft"}, "notes": ["The remaining notes are on the crystal's structure and ground state.", "r²SCAN can choose the wrong magnetic order, or give one to a crystal that really has none.", "r²SCAN puts the magnetic metals Cr, Fe and Co too low in energy beside many of their compounds, so this crystal's energy above the hull may be too high."], "caution": "Some of these results are doubtful; see the notes after them.", "structure": {"cell": {"a": 7.797, "b": 3.88, "c": 7.446}, "sites": [["Ba", "2a", 0, 0, 0], ["Y", "2c", 0, 0, 0.5], ["Co", "2f", 0.25, 0.5, 0.2476], ["Co", "2f", 0.25, 0.5, 0.7284], ["O", "2e", 0.25, 0, 0.3125], ["O", "2e", 0.25, 0, 0.6898], ["O", "2f", 0.25, 0.5, 0.0041], ["O", "4j", 0.0041, 0.5, 0.3112]], "relaxed_in": "r²SCAN", "starting_structure": "a measured one from the Crystallography Open Database"}, "ground_state": {"method": "r²SCAN", "program": "dft", "energy_above_hull_meV_per_atom": 29, "magnetic_order": "antiferromagnetic"}, "notes_on_the_results": {"notes": ["Those differ slightly, which adds to the error of any difference between the runs, and can by itself fail a check.", "The slab of (0 0 1) gave no values. A run needed more time or memory than it was given.", "The remaining notes are on the crystal's structure and ground state.", "Without a U, the gap in r²SCAN of a compound with moments on an open d shell can be several times too narrow."]}, "run_times": {"this_calculation": ["The learned potential PET-OMat, first guess at the structure, which DFT may not use (36 atoms): 8 s on 4 vCPUs (Intel Xeon).", "The learned potential PET-OMat, screening and relaxations of candidate slabs, 4 runs: from 1.8 min (at most 96 atoms, 1 face) to 8.0 min (at most 200 atoms, 7 faces) on 16 vCPUs (Intel Xeon), summing to 16 min.", "r²SCAN single point, with its SCF unconverged (108 atoms, 16 k-points, spin-polarised, cell with vacuum): 2.1 h on 16 vCPUs (Intel Xeon).", "r²SCAN single point, with its SCF unconverged, 2 runs (108 atoms, 49 k-points, spin-polarised, cell with vacuum): 2.3 to 2.7 h each on 32 vCPUs (Intel Xeon).", "r²SCAN single point (108 atoms, 16 k-points, spin-polarised, cell with vacuum): 4.0 h on 32 vCPUs (Intel Xeon).", "r²SCAN single point, 14 runs (spin-polarised): from 60 s (36 atoms, 80 k-points) to 64 min (108 atoms, 42 k-points, cell with vacuum) on 16 vCPUs, summing to 3.6 h.", "r²SCAN single point, out of memory (108 atoms, 49 k-points, spin-polarised, cell with vacuum): 4 s on 32 vCPUs (Intel Xeon).", "r²SCAN relaxation in a fixed cell, 4 runs (9 k-points, spin-polarised, cell with vacuum): from 3.6 min (108 atoms, 8 steps) to 11 min (72 atoms, 9 steps) on 16 vCPUs, summing to 28 min.", "r²SCAN single point with band energies, 4 runs (spin-polarised): from 29 s (36 atoms, 3×3×3 k-mesh, bands at 1 k-point) to 14 min (108 atoms, 12 k-points, bands at 14 k-points, cell with vacuum) on 16 vCPUs, summing to 21 min.", "HSE06 single point with band energies (36 atoms, 3×3×3 k-mesh, bands at 2 k-points, spin-polarised): 2.7 min on 32 vCPUs (Intel Xeon).", "HSE06 single point, 2 runs (72 atoms, 6 k-points, spin-polarised, cell with vacuum): 34 to 47 min each on 16 vCPUs (Intel Xeon).", "Together these used 416 vCPU-hours."]}}